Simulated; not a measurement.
{"formula": "LiBaGdS3", "space_group": "C2/m", "property": "refractive index and optical absorption", "method": {"name": "r²SCAN by independent particles, moved to HSE06's gap, without excitons, local fields, phonons or spin–orbit coupling", "program": "dft", "known_error": "We have no test on magnets, and in our tests on 54 other crystals with direct gaps over 1.2 eV, it missed the refractive index measured below the gap by 3% on average."}, "notes": ["In a magnet one shift for all transitions is crude, and those within an ion's own shell, which colour many such crystals, are missing. r²SCAN misplaces the f levels of Gd, so the transitions from or to them are unreliable.", "The onsets share the error of HSE06's gap. In our tests on 150 semiconductors to which it gave 1 to 4 eV, HSE06 missed the measured gap by 0.3 eV on average, and was up to about 1 eV too narrow in ionic ones.", "The remaining notes are on the crystal's structure and ground state.", "The gap in r²SCAN is typically 20 to 30% too narrow, by our tests.", "r²SCAN can choose the wrong magnetic order, or give one to a crystal that really has none."], "caution": "The crystal's structure or ground state is in some doubt; see the notes after the results.", "structure": {"cell": {"a": 17.313, "b": 4.094, "c": 8.61, "beta": 103.98}, "sites": [["Li", "4i", 0.006, 0, 0.7008], ["Ba", "4i", 0.3641, 0, 0.9341], ["Gd", "4i", 0.3358, 0, 0.4182], ["S", "2a", 0, 0, 0], ["S", "2d", 0, 0.5, 0.5], ["S", "4i", 0.1693, 0, 0.3647], ["S", "4i", 0.1702, 0, 0.7992]], "relaxed_in": "r²SCAN", "starting_structure": "a calculated one from the Open Quantum Materials Database"}, "values": {"refractive_index_at_long_wavelengths": 2.26, "electronic_permittivity": 5.11, "refractive_index_at_589_nm": 2.38, "refractive_index_at_589_nm_by_polarisation": {"at 7° from c": 2.32, "nearly perpendicular to the bc plane": 2.4, "along b": 2.41}, "birefringence_at_long_wavelengths": 0.074, "birefringence_at_589_nm": 0.089, "abbe_number": 14, "onset_of_direct_absorption_at_1_per_μm_eV": 3.08, "onset_above_band_gap_eV": 0.5, "onset_of_direct_absorption_at_10_per_μm_eV": 3.7, "direct_absorption_at_589_nm_per_μm": 0, "efficiency_of_an_ideal_solar_cell_0.5_μm_thick_by_direct_absorption_percent": 3.6}, "ground_state": {"method": "r²SCAN", "program": "dft", "energy_above_hull_meV_per_atom": 16, "magnetic_order": "antiferromagnetic"}, "notes_on_the_results": {"notes": ["Every transition is moved up by 0.53 eV, which makes the least direct gap 2.77 eV, as in HSE06. The band gap in HSE06 is 2.58 eV, and without phonons nothing is absorbed between the two.", "The transition across r²SCAN's least direct gap is weak: its Kane energy 2|p|²/m is 0.07 eV, as a mean over polarisations. That is summed over the 2 transitions within about 0.03 eV of the lowest. The first transition at that point whose mean Kane energy is 1 eV or more lies 0.79 eV higher.", "Direct absorption that is under 1 per μm, but can still matter in a thick piece, begins at the least direct gap of 2.77 eV.", "Some polarisation reaches 1 per μm at 2.93 eV, and at 3.27 eV all of them do, a spread of 0.33 eV. The first polarisation lies nearly perpendicular to the bc plane and the last at 4° from c, 90° apart. In between, the strongest absorption falls back to 2.0 per μm, at 3.26 eV.", "Up to 10 eV, the mean ε₂, smoothed by 0.1 eV, has a peak of 7.6 at 7.0 eV.", "Sunlight (AM1.5G) offers 5.3 mA/cm² above the band gap of 2.58 eV, of which a film 500 nm thick on a mirror, with no reflection at its front, absorbs 1.8 by direct transitions. With only the radiative loss of a perfect absorber with that gap, a film's efficiency would be 3.6%.", "The remaining notes are on the crystal's structure and ground state.", "The crystal lies 16 meV per atom above another structure of this formula, one from OQMD in space group Cmcm."]}, "run_times": {"this_property": ["HSE06 single point with band energies (24 atoms, 18 k-points, bands at 6 k-points, spin-polarised): 96 s on 32 vCPUs (Intel Xeon).", "r²SCAN single point with independent-particle optics (24 atoms, 96 k-points, 48-point k-mesh for the optics, 274 bands, k·p interpolation between the k-points, spin-polarised): 2.3 min on 16 vCPUs (AMD EPYC).", "r²SCAN single point with independent-particle optics (24 atoms, 96 k-points, 1 k-point for the optics, 110 empty bands, spin-polarised): 2.9 min on 16 vCPUs (Intel Xeon).", "Together these used 2.2 vCPU-hours."]}}